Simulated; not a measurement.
{"formula": "CrPd5Bi", "space_group": "P4/mmm", "property": "altermagnetism and spin splitting", "method": {"name": "r²SCAN", "program": "dft", "known_error": "Its classing of a given order agreed with a second analysis for all 137 antiferromagnets in our tests, so it is as sure as the calculated order and structure."}, "notes": ["In the calculated order, spins are opposed in all of the Cr–Cr pairs at 3.94 Å and in none at 5.58 Å. The real crystal's pattern can be another.", "The values leave out spin–orbit coupling.", "The remaining notes are on the crystal's structure and ground state.", "r²SCAN puts the magnetic metals Cr, Fe and Co too low in energy beside many of their compounds, so one that has been made can seem unstable, most of all where that element is among its competing phases.", "r²SCAN can give a metal moments that are too large, or that the real one lacks, and can choose the wrong order."], "values": {"is_altermagnet": false, "largest_spin_moment_within_a_sphere_μB": 3.46}, "structure": {"cell": {"a": 3.945, "c": 7.752}, "sites": [["Cr", "1a", 0, 0, 0], ["Pd", "1c", 0.5, 0.5, 0], ["Pd", "4i", 0, 0.5, 0.2487], ["Bi", "1d", 0.5, 0.5, 0.5]], "relaxed_in": "r²SCAN", "starting_structure": "a calculated one from the Open Quantum Materials Database"}, "ground_state": {"method": "r²SCAN", "program": "dft", "energy_above_hull_meV_per_atom": 27, "magnetic_order": "antiferromagnetic"}, "notes_on_the_results": {"notes": ["It isn't an altermagnet, since a translation takes one spin's atoms to the other's, which makes the two spins' bands the same at every k-point. None of the orders that were searched is one."]}}